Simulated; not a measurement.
{"formula": "IrCu3Zn4", "space_group": "Pmma", "property": "Mössbauer parameters", "of": {"nucleus": "193Ir"}, "method": {"name": "r²SCAN", "program": "dft", "known_error": "These runs use's own PAW data, which differ from the ground state's."}, "notes": ["Spin–orbit coupling is left out, which can move the gradients at and beside Ir. In our tests it moved some heavy elements' by next to nothing, and Bi's in Bi₂Se₃ by over half."], "caution": "The crystal's structure or ground state is in some doubt; see the notes after the results.", "values": {"sites": {"Ir": {"isomer_shift_mm_per_s": -0.38, "quadrupole_splitting_mm_per_s": 1.72, "Vzz_1e21_V_per_m2": 10.8, "asymmetry": 0.42, "Vzz_axis": "at 44° to its shortest bond (to Zn)"}}}, "structure": {"cell": {"a": 8.552, "b": 5.443, "c": 4.412}, "sites": [["Ir", "2a", 0, 0, 0], ["Cu", "2b", 0, 0.5, 0], ["Cu", "2e", 0.25, 0, 0.3785], ["Cu", "2f", 0.25, 0.5, 0.3747], ["Zn", "4h", 0, 0.2533, 0.5], ["Zn", "4k", 0.25, 0.2539, 0.8838]], "relaxed_in": "r²SCAN", "starting_structure": "a calculated one from the Alexandria database"}, "ground_state": {"method": "r²SCAN", "program": "dft", "energy_above_hull_meV_per_atom": 42, "magnetic_order": "none"}, "notes_on_the_results": {"notes": ["The parameters are for atoms at rest. Velocities are for the γ ray of 73 keV. The splitting has the sign of eQVzz, for the ground level's tabulated quadrupole moment Q of +751 mb (Stone, IAEA, INDC(NDS)-0833, 2021).", "By Löwdin's projections in the DFT code, Ir's d orbitals hold 8.61 electrons, and dxy + dx²−y² − (dxz + dyz)/2 − dz² is −0.01, with z along the axis of Vzz. These counts move charge from anions to cations, so they compare only between sites with like neighbours, and to about 0.03 electron. A positive imbalance makes Vzz more positive, but uneven p orbitals, which aren't counted, often outweigh it.", "The isomer shift is against Ir metal, from the density at the nucleus by a straight line that is fitted to the measured shifts of 7 sites. So few sites make the known error itself unsure, and five of them are complex ions, which we calculated in salts of our own choice.", "The remaining notes are on the crystal's structure and ground state.", "Started from a learned potential's guess instead, DFT relaxes the crystal into another form, with space group P4/mmm and 12.80 Å³ per atom, which is 4 meV per atom lower."]}, "run_times": {"this_property": ["r²SCAN single point with electric field gradients (16 atoms, 972 k-points): 3.1 min on 4 vCPUs (Intel Xeon).", "r²SCAN single point with electric field gradients on a coarser k-mesh as a check (16 atoms, 450 k-points): 57 s on 4 vCPUs (Intel Xeon).", "r²SCAN single point (16 atoms, 450 k-points): 25 s on 16 vCPUs (Intel Xeon).", "Together these used 23 vCPU-minutes."]}}